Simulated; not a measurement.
{"formula": "Rb2CO3", "space_group": "Pnma", "property": "band gap under pressure", "method": {"name": "r²SCAN, from cells of slightly less and more volume with the shape and atoms relaxed, at 0 K", "program": "dft", "known_error": "In our tests of r²SCAN on nine mostly stiff crystals without moments, the gap's dE/d ln V was on average 1.0 eV from the measured one and its dE/dP 7 meV per GPa, though a soft crystal's error per GPa can be many times that."}, "notes": ["The remaining notes are on the crystal's structure and ground state.", "The gap in r²SCAN is typically 20 to 30% too narrow, by our tests."], "caution": "Some of these results are doubtful; see the notes after them.", "structure": {"cell": {"a": 7.484, "b": 5.952, "c": 9.98}, "sites": [["Rb", "4c", 0.0329, 0.25, 0.2265], ["Rb", "4c", 0.1841, 0.25, 0.5823], ["C", "4c", 0.2568, 0.25, 0.9176], ["O", "4c", 0.3221, 0.25, 0.0379], ["O", "8d", 0.2258, 0.0618, 0.8575]], "relaxed_in": "r²SCAN", "starting_structure": "a calculated one from the Materials Project"}, "values": {"gap_slope_with_pressure_meV_per_GPa": null, "gap_slope_with_log_volume_eV": null, "least_direct_gap_slope_with_log_volume_eV": null, "hydrostatic_bulk_modulus_GPa": 16.7}, "ground_state": {"method": "r²SCAN", "program": "dft", "energy_above_hull_meV_per_atom": 0, "band_gap_eV": 3.9, "magnetic_order": "none"}, "notes_on_the_results": {"notes": ["With 2% less and more volume (steps of 0.02 in ln V), and the shape and atoms relaxed, the pressure changes by +0.24 and −0.43 GPa, which is a bulk modulus of 16.7 GPa. Each 1% of volume changes a by 0.93%, b by −0.02% and c by 0.10%.", "The r²SCAN gap changes by +171 meV when squeezed and by −138 meV when stretched. Those make no single slope. The squeezed side alone gives a dE/d ln V of −8.57 eV and the stretched side −6.91, and neither counts as a result.", "The least direct gap changes by +171 meV when squeezed and by −138 meV when stretched. Those make no single slope. The squeezed side alone gives a dE/d ln V of −8.57 eV and the stretched side −6.91, and neither counts as a result.", "In this method a strain lowers the structure's energy, so it is mechanically unstable, and these results are for it with its symmetry kept."]}, "run_times": {"this_property": ["r²SCAN relaxation in a fixed cell, 8 runs (24 atoms, 90 k-points): from 10 s (1 step) to 26 s (6 steps) on 16 vCPUs (AMD EPYC), summing to 2.4 min.", "r²SCAN single point with band energies, 3 runs (24 atoms, 24 k-points, bands at 52 k-points): 12 to 15 s each on 16 vCPUs (AMD EPYC), summing to 40 s.", "Together these used 48 vCPU-minutes."]}}